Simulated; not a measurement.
{"reaction": "[Ru(SO₄)(H₂O)₅]⁺ + SO₄²⁻ ⇌ [Ru(SO₄)₂(H₂O)₄]⁻ + H₂O", "what": "Binding of SO₄²⁻, to give Ru(III) with 2 × sulfate, at a net charge of −1", "ligand": {"name": "sulfate", "as_a_neutral_molecule": "H₂SO₄", "SMILES_without_its_movable_protons,_and_with_its_donors_numbered": "[O-:1]S([O-:2])(=[O:3])=[O:4]"}, "about": "An equilibrium in water at 25 °C and infinite dilution, of the sort that decides what wet etches, cleans and polishes dissolve and keep in solution. A complex here has one central atom, and is given in its lowest form found, with whatever number of bound waters that has. Ions and ligands are crossed to fill series, so many of these species would really precipitate, polymerise or react further, or form too slowly to be seen, and none of that is considered.", "series": ["Binding of SO₄²⁻, to give M(III) with 2 × sulfate, at a net charge of −1", "Binding of L, with a charge of −2, to give Ru(III) with 2 × L, at a net charge of −1", "Binding of SO₄²⁻, to give Ru(III) with n × sulfate, at a net charge of +3 − 2n"], "method": {"solvent": "There are two models of the water, both inside a continuum. The fuller one gives each solute 12 explicit outer waters, beyond any that are bound to its centre. The other has no outer waters. The continuum has no hydrogen bonds, and hydrates small or highly charged ions too weakly, so without outer waters a reaction that neutralises charge is often too favourable by many powers of ten.", "structures": "The learned potential OrbMol-v2, with a cheap continuum and corrections from DFT, searched the number of bound waters, the donors, the protons' places, the shape and the conformation. The lowest forms were then relaxed in B3LYP-D4 by PySCF, in C-PCM water with SMD's radii, with def2-SVP on H to F, def2-TZVP on heavier atoms (less the main groups' f functions), and diffuse functions on N, chalcogens and halogens. They were ranked by their free energy in ωB97M-V, the main method, less 8 kJ/mol for each bound water, which is our estimate of its gain from outer waters. The lowest was given outer waters, as were any close second and any likely form with one or two more bound waters, which may last only among outer ones. The lowest of those was then taken, by that method and the potential's vibrations, or by DFT's own where those were in doubt. It's used in every method. The model with no outer waters uses the form from which that cluster was begun, which needn't be its own lowest. Except under its clusters, a species is described below as it is with no outer waters.", "outer_waters": "The learned potential searched about 250 arrangements of the outer waters on that form, and B3LYP-D4 relaxed the whole of the likeliest cluster in which the solute keeps its protons and ligands. Its vibrations are from one-sided differences of DFT's forces, less the potential's estimate of their anharmonic error. A solute X has the chemical potential of X(H₂O)₁₂, less that of (H₂O)₁₂ at a twelfth of the liquid's concentration. One minimum so stands for the liquid's many arrangements. Bound waters may come off as it relaxes, which leaves more than 12 outer ones, and those further ones are subtracted at water's own chemical potential. The solute's conformation isn't searched again among the waters, so it may keep an inner hydrogen bond that they would really open. A free ligand, or an ion with only water's ligands, usually has the mean of two or three independent searches. Any CCSD(T) value with outer waters is ωB97M-V's, plus what CCSD(T) changes in the reaction without them, in which each proton is for this counted as H₃O⁺ less H₂O. There is none if a species has another form among the waters.", "free_energies": "All methods share the terms for nuclear motion: a rigid rotor with B3LYP-D4's unscaled harmonic vibrations, from differences of its forces, with Grimme's free-rotor entropy for modes under about 100 cm⁻¹. Small imaginary wavenumbers, which waters' nearly free turns often give, count as real. The terms include the spin's multiplicity and the symmetry number, which for a complex and its clusters is that of its donors on the nearest ideal polyhedron, halved if it's chiral and its ligand isn't. A linear complex has the whole molecule's, if that is larger. Other forms, conformers and orbital degeneracy aren't counted. Solutes are at 1 mol/L, and water is the pure liquid.", "stand_ins": "So it searched again, with a closed-shell element standing in for the centre, for the forms and outer waters of [Ru(SO₄)₂(H₂O)₄]⁻. DFT relaxed both results with the real element, and the second was taken if it was clearly lower or a new form.", "energies": "Final energies are single points by PySCF, in the def2-TZVPD basis with density fitting, in SMD's continuum of water at 25 °C, with SMD18's radii for Br and I and at least 2 Å for each metal. Elements past Kr have def2's scalar-relativistic core potentials, and there is no other relativity, no spin–orbit coupling and no counterpoise correction. The second continuum is C-PCM, with 1.2 times the van der Waals radii (1.32 Å for H, and at least 2.4 Å for metals) and no surface tensions. The values in a vacuum are on the same structures. There most ions with two or more negative charges don't bind their last electrons, which only the basis holds in. Open shells are unrestricted. Several fillings of the centre's open shell were tried where its levels lie close.", "water": "With outer waters, a water molecule's chemical potential is the step from (H₂O)₁₂ to (H₂O)₁₃, by the means of about 16 searches of each. Without them, it's that of one molecule in the continuum, at 55.34 mol/L.", "properties": "Charges, spins and Wiberg's bond orders are of ωB97M-V's orbitals in SMD, in intrinsic atomic orbitals that are built on the free atoms' Hartree–Fock orbitals. The frontier levels are that calculation's too, where the lowest empty one is often a diffuse state, and the dipole is about the centre of mass.", "tests": "Of 464 species that were searched again with twice the starts, 13 came out over 14 kJ/mol lower with outer waters, which is 2.5 powers of ten in a constant, and 13 as much higher. The largest fall was 25 kJ/mol. Of 925 searches of outer waters on ions that had several, 1 ended over 25 kJ/mol above their middle one, or the lower of two. Such a stray is left out, but wouldn't be noticed in a complex with a ligand, which nearly always has only one. In 189 reactions with no outer waters, ωB97M-V/def2-QZVPPD was 2.9 kJ/mol from the main method on average (4.2% of their free energies' mean size). In 189 reactions with no outer waters, ωB97M-V by Psi4 was 0.9 kJ/mol from the main method on average (1.3% of their free energies' mean size).", "runs": "The runs below include those on rival forms, whose warnings needn't apply to the forms that are used."}, "doubts": ["Some of these results are doubtful; see the notes after them."], "results": [{"model": "with 12 outer waters", "equation": "[Ru(SO₄)(H₂O)₅]⁺ + SO₄²⁻ ⇌ [Ru(SO₄)₂(H₂O)₄]⁻ + H₂O", "known_error": "Against 553 binding constants that were measured, or follow from measured constants, ωB97M-V's values with 12 outer waters were 2.5 powers of ten off on average (50% of their mean size), with a mean error of +1.8. The other methods' average misses were: PBE0-D3(BJ) 3.3, r²SCAN-D4 2.9, CCSD(T) 2.5 (on 131). Between like-charged cases that differ only in the ion or the ligand, the 2741 changes were off by 67% of their measured mean size, and 92% of the 1754 of a power of ten or more had the right sign. Within one oxidation state, the 2708 changes were off by 67% of their measured mean size, and 92% of the 1736 of a power of ten or more had the right sign. The check of ωB97M-V, whose marks were 2 powers of ten, 50% and 85%, was missed. For the 270 with a ligand that we class, like this one, as binding by one donor, the mean error was +0.3, with a standard deviation of 1.9. For the 7 with this case's charges, the mean error was +0.3, with a standard deviation of 2.8. For the 24 with this ligand, the mean error was +0.9, with a standard deviation of 1.7. Too few have this ion to give an error for those.", "scatter": "Independent searches of one solute's outer waters scatter by about 6 kJ/mol, which here is a standard deviation of about 1.5 in the value.", "log₁₀ K of binding": {"ωB97M-V": 4.1, "PBE0-D3(BJ)": 4.4, "r²SCAN-D4": 4.8}, "agreement": "The 3 methods agree in sign, and span 0.7, or 17% of ωB97M-V's value. They share the structures and the model of the water, whose errors aren't in that spread."}, {"model": "with no outer waters", "equation": "[Ru(SO₄)(H₂O)₅]⁺ + SO₄²⁻ ⇌ [Ru(SO₄)₂(H₂O)₄]⁻ + H₂O", "known_error": "Against 553 binding constants that were measured, or follow from measured constants, ωB97M-V's values with no outer waters were 9.3 powers of ten off on average (185% of their mean size), with a mean error of +9.3. The other methods' average misses were: PBE0-D3(BJ) 10.0, r²SCAN-D4 10.1, LC-ωPBE-D3(BJ) 10.4, CCSD(T) 9.1 (on 188). Between like-charged cases that differ only in the ion or the ligand, the 2741 changes were off by 121% of their measured mean size, and 93% of the 1754 of a power of ten or more had the right sign. Within one oxidation state, the 2708 changes were off by 120% of their measured mean size, and 93% of the 1736 of a power of ten or more had the right sign. The check of ωB97M-V, whose marks were 2 powers of ten, 50% and 85%, was missed. For the 270 with a ligand that we class, like this one, as binding by one donor, the mean error was +6.9, with a standard deviation of 5.1. For the 7 with this case's charges, the mean error was +9.1, with a standard deviation of 3.3. For the 24 with this ligand, the mean error was +8.6, with a standard deviation of 3.5. Too few have this ion to give an error for those.", "log₁₀ K of binding": {"ωB97M-V": 14.3, "PBE0-D3(BJ)": 15.5, "r²SCAN-D4": 16.7, "LC-ωPBE-D3(BJ)": 14.1}, "agreement": "The 4 methods agree in sign, and span 2.6, or 18% of ωB97M-V's value. They share the structures and the model of the water, whose errors aren't in that spread.", "in_another_continuum": {"ωB97M-V in C-PCM": 23.1}}], "free_energy's_parts_kJ_per_mol": {"ωB97M-V energy in a vacuum": -1218.0, "ωB97M-V SMD solvation": 1117.4, "B3LYP-D4 nuclear motion, with spin and symmetry": 19.1, "total with no outer waters": -81.5, "ωB97M-V change to the model with outer waters": 58.2, "total with 12 outer waters": -23.2}, "species": [{"species": "[Ru(SO₄)(H₂O)₅]⁺", "spin": "doublet", "spins_tried": ["doublet"], "ωB97M-V_⟨S²⟩": 0.753, "coordination_number": 6, "shape": "octahedral", "opposite_each_other": ["H₂O and H₂O", "H₂O and H₂O", "H₂O and sulfuryl O of SO₄"], "bonds_to_the_centre": [{"donor": "sulfuryl O of SO₄", "B3LYP-D4_lengths_Å": [1.984], "ωB97M-V_bond_orders": [0.56]}, {"donor": "H₂O", "B3LYP-D4_lengths_Å": [2.046, 2.058, 2.07, 2.083, 2.094], "ωB97M-V_bond_orders": [0.41, 0.37, 0.34, 0.37, 0.33]}], "ωB97M-V_charges_e": {"Ru": 1.4, "SO₄": -1.41, "H₂O, on average": 0.2}, "ωB97M-V_spin_on_the_centre": 0.91, "most_positive_proton": {"on": "O", "ωB97M-V_charge_e": 0.453, "B3LYP-D4_bond_length_Å": 0.974}, "ωB97M-V_levels_eV": {"highest filled": -10.056, "lowest empty": -1.352}, "ωB97M-V_dipole_D": 28.18, "ωB97M-V_SMD_solvation_energy_kJ_per_mol": -562.6, "B3LYP-D4_zero_point_energy_kJ_per_mol": 384.9, "symmetry_number": 4, "searched": {"relaxations by the learned potential": 880, "constitutions ranked by DFT": 39, "forms that DFT began to relax": 21}, "other_forms": [{"form": "[Ru(HSO₄)(OH)(H₂O)₄]⁺", "spin": "doublet", "shape": "octahedral", "donors": {"sulfuryl O of HSO₄": 1, "H₂O": 4, "OH": 1}, "the_ligands'_movable_protons_are_on": {"sulfuryl O": 1}, "free_energy_above_it_with_no_outer_waters_kJ_per_mol": {"ωB97M-V": 10.0, "PBE0-D3(BJ)": 8.4, "r²SCAN-D4": 7.7, "LC-ωPBE-D3(BJ)": 10.2}}], "its_clusters_with_outer_waters": [{"hydrogen_bonds_given_to_the_outer_waters": 8, "hydrogen_bonds_taken_from_them": 4, "ωB97M-V_charge_on_them_e": 0.59, "B3LYP-D4_bonds_to_the_centre_Å": {"sulfuryl O of SO₄": [2.024], "H₂O": [2.017, 2.054, 2.072, 2.085, 2.107]}, "ωB97M-V_chemical_potential_less_that_with_no_outer_waters_kJ_per_mol": -50.7}]}, {"species": "SO₄²⁻", "spin": "singlet", "ωB97M-V_most_negative_donor's_charge_e": -1.14, "ωB97M-V_levels_eV": {"highest filled": -9.054, "lowest empty": 1.174}, "ωB97M-V_dipole_D": 0.01, "ωB97M-V_SMD_solvation_energy_kJ_per_mol": -984.4, "B3LYP-D4_zero_point_energy_kJ_per_mol": 39.5, "symmetry_number": 12, "searched": {"relaxations by the learned potential": 176, "constitutions ranked by DFT": 1, "forms that DFT began to relax": 1}, "its_clusters_with_outer_waters": [{"hydrogen_bonds_given_to_the_outer_waters": 0, "hydrogen_bonds_taken_from_them": 10, "ωB97M-V_charge_on_them_e": -0.57, "ωB97M-V_chemical_potential_less_that_with_no_outer_waters_kJ_per_mol": -30.4}, {"hydrogen_bonds_given_to_the_outer_waters": 0, "hydrogen_bonds_taken_from_them": 9, "ωB97M-V_charge_on_them_e": -0.55, "ωB97M-V_chemical_potential_less_that_with_no_outer_waters_kJ_per_mol": -24.2}, {"hydrogen_bonds_given_to_the_outer_waters": 0, "hydrogen_bonds_taken_from_them": 10, "ωB97M-V_charge_on_them_e": -0.57, "ωB97M-V_chemical_potential_less_that_with_no_outer_waters_kJ_per_mol": -30.1}]}, {"species": "[Ru(SO₄)₂(H₂O)₄]⁻", "spin": "doublet", "spins_tried": ["doublet", "quartet"], "ωB97M-V_⟨S²⟩": 0.753, "coordination_number": 6, "shape": "octahedral", "opposite_each_other": ["H₂O and H₂O", "H₂O and sulfuryl O of SO₄", "H₂O and sulfuryl O of SO₄"], "bonds_to_the_centre": [{"donor": "sulfuryl O of SO₄", "B3LYP-D4_lengths_Å": [2.008, 2.012], "ωB97M-V_bond_orders": [0.5, 0.5]}, {"donor": "H₂O", "B3LYP-D4_lengths_Å": [2.076, 2.081, 2.095, 2.102], "ωB97M-V_bond_orders": [0.35, 0.35, 0.35, 0.34]}], "ωB97M-V_charges_e": {"Ru": 1.35, "SO₄, on average": -1.45, "H₂O, on average": 0.14}, "ωB97M-V_spin_on_the_centre": 0.9, "most_positive_proton": {"on": "O", "ωB97M-V_charge_e": 0.44, "B3LYP-D4_bond_length_Å": 0.973}, "ωB97M-V_levels_eV": {"highest filled": -9.537, "lowest empty": -0.975}, "ωB97M-V_dipole_D": 18.98, "ωB97M-V_SMD_solvation_energy_kJ_per_mol": -398.7, "B3LYP-D4_zero_point_energy_kJ_per_mol": 365.5, "symmetry_number": 2, "searched": {"relaxations by the learned potential": 4312, "constitutions ranked by DFT": 377, "forms that DFT began to relax": 69}, "other_forms": [{"form": "[Ru(SO₄)₂(H₂O)₃]⁻", "spin": "doublet", "shape": "octahedral", "donors": {"sulfuryl O of SO₄": 3, "H₂O": 3}, "free_energy_above_it_with_no_outer_waters_kJ_per_mol": {"ωB97M-V": 15.2, "PBE0-D3(BJ)": 19.0, "r²SCAN-D4": 20.3, "LC-ωPBE-D3(BJ)": 15.7}}], "B3LYP-D4_harmonic_wavenumbers_cm⁻¹": "46 55 71 125 130 146 154 171 186 195 219 238 246 267 274 276 291 387 398 410 419 427 430 442 448 452 456 481 491 566 566 602 605 641 649 744 752 759 765 809 860 955 961 984 989 995 1000 1091 1096 1189 1193 1591 1594 1601 1615 3115 3124 3164 3188 3752 3754 3755 3758", "B3LYP-D4_atoms_Å": "Ru 0.000 0.000 0.000; O 1.140 -1.657 -0.059; S 0.985 -2.748 -1.157; O -0.406 -3.250 -1.050; O 1.197 -2.091 -2.465; O 1.976 -3.772 -0.875; O 0.825 3.141 1.097; S 1.981 2.223 0.973; O 1.606 1.198 -0.137; O 3.190 2.895 0.528; O 2.178 1.462 2.225; O -0.152 0.125 -2.093; O -1.694 -1.208 -0.028; O 0.114 -0.166 2.086; O -1.183 1.690 0.236; H -1.591 2.017 -0.585; H -1.418 -2.092 -0.416; H -0.668 0.193 2.538; H 0.373 -0.640 -2.468; H 0.263 0.935 -2.438; H -2.067 -1.389 0.852; H -0.587 2.419 0.583; H 0.891 0.387 2.384", "its_clusters_with_outer_waters": [{"hydrogen_bonds_given_to_the_outer_waters": 3, "hydrogen_bonds_taken_from_them": 10, "ωB97M-V_charge_on_them_e": -0.12, "B3LYP-D4_bonds_to_the_centre_Å": {"sulfuryl O of SO₄": [2.019, 2.029], "H₂O": [2.056, 2.056, 2.09, 2.104]}, "ωB97M-V_chemical_potential_less_that_with_no_outer_waters_kJ_per_mol": -29.7}], "the_first_cluster's_B3LYP-D4_atoms_Å": "Ru 0.000 0.000 0.000; O 1.398 -1.466 -0.116; S 1.533 -2.418 -1.330; O 0.213 -3.068 -1.519; O 1.858 -1.589 -2.506; O 2.582 -3.372 -1.000; O 0.341 3.111 1.405; S 1.631 2.499 1.023; O 1.338 1.506 -0.134; O 2.579 3.466 0.488; O 2.178 1.706 2.142; O -0.178 0.152 -2.077; O -1.432 -1.475 -0.014; O 0.222 -0.168 2.085; O -1.465 1.405 0.331; H -1.951 1.768 -0.470; H -1.142 -2.161 -0.657; H -0.567 0.094 2.588; H 0.546 -0.363 -2.507; H -0.104 1.113 -2.418; H -1.531 -1.957 0.876; H -1.055 2.164 0.810; H 0.957 0.425 2.383; O 1.871 -5.356 0.946; H 0.957 -5.511 0.613; H 2.258 -4.779 0.257; O 1.281 4.564 -1.875; H 0.514 4.907 -1.363; H 1.877 4.220 -1.180; O -2.746 2.261 -1.815; H -2.985 1.402 -2.235; H -3.576 2.745 -1.684; O -0.896 5.074 -0.191; H -0.507 4.412 0.420; H -1.648 4.616 -0.597; O -0.695 -5.345 -0.179; H -1.332 -5.043 0.485; H -0.430 -4.530 -0.658; O -0.226 2.551 -2.995; H -1.126 2.744 -2.661; H 0.366 3.232 -2.586; O 1.152 -3.066 2.368; H 1.329 -2.419 1.659; H 1.430 -3.928 1.978; O -1.537 -2.728 2.256; H -0.572 -2.946 2.363; H -1.996 -3.580 2.206; O 4.289 -0.059 1.050; H 3.609 0.485 1.490; H 4.109 0.069 0.095; O 3.512 0.591 -1.668; H 3.087 -0.193 -2.067; H 2.764 1.041 -1.225; O -1.496 -2.862 -3.775; H -2.032 -2.072 -3.575; H -0.871 -2.919 -3.025; O -2.795 -0.365 -2.747; H -3.193 -0.829 -1.994; H -1.845 -0.274 -2.503"}], "notes_on_the_results": {"doubts": ["[Ru(SO₄)(H₂O)₅]⁺: In a cluster with outer waters: It has an imaginary wavenumber of 121i cm⁻¹, which was counted as real, so it may not be a minimum."]}, "run_times": ["a search by a learned potential (OrbMol-v2, with a cheap continuum), with single points by B3LYP-D4 in C-PCM water in PySCF, 6 runs (21 to 26 atoms): 248 to 1,039 s each on 16 vCPUs (AMD EPYC, Intel Xeon).", "relaxation of the likeliest forms by B3LYP-D4 in C-PCM water, in PySCF, 14 runs (20 to 23 atoms): 560 to 3,339 s each on 16 vCPUs (AMD EPYC, Intel Xeon).", "a search by a learned potential (OrbMol-v2, with a cheap continuum), with single points and forces by B3LYP-D4 in C-PCM water in PySCF, 6 runs (21 to 23 atoms): 501 to 1,630 s each on 16 vCPUs (AMD EPYC).", "a search by a learned potential (OrbMol-v2, with a cheap continuum), with single points by B3LYP-D4 in C-PCM water in PySCF, 2 runs (3 to 5 atoms): 18 to 42 s each on 8 vCPUs (AMD EPYC).", "relaxation of the likeliest forms by B3LYP-D4 in C-PCM water, in PySCF, 2 runs (3 to 5 atoms): 17 to 28 s each on 4 vCPUs (AMD EPYC).", "vibrations by B3LYP-D4 in C-PCM water, in PySCF, 2 runs (3 to 5 atoms): 5 to 33 s each on 4 vCPUs (AMD EPYC).", "def2-TZVPD single points in PySCF, in four functionals in SMD water, and in ωB97M-V also in C-PCM and a vacuum, 13 runs (3 to 21 atoms): 11 to 2,153 s each on 4 vCPUs (AMD EPYC, Intel Xeon).", "vibrations by B3LYP-D4 in C-PCM water, in PySCF, 3 runs (20 to 21 atoms): 756 to 989 s each on 16 vCPUs (AMD EPYC, Intel Xeon).", "a search of outer waters by a learned potential (OrbMol-v2, with a cheap continuum), 6 runs (41 to 59 atoms): 677 to 1,372 s each on 32 vCPUs (AMD EPYC, Intel Xeon).", "relaxation with outer waters by B3LYP-D4 in C-PCM water, in PySCF, 4 runs (57 to 59 atoms): 2,011 to 5,930 s each on 32 vCPUs (AMD EPYC, Intel Xeon).", "def2-TZVPD single points in PySCF, in three functionals in SMD water, 3 runs (57 to 59 atoms): 1,329 to 1,939 s each on 32 vCPUs (AMD EPYC).", "vibrations with outer waters by B3LYP-D4 in C-PCM water, in PySCF, 13 runs (41 to 59 atoms): 1,433 to 3,715 s each on 32 vCPUs (AMD EPYC, Intel Xeon).", "relaxation with outer waters by B3LYP-D4 in C-PCM water, in PySCF, 3 runs (41 atoms): 546 to 850 s each on 16 vCPUs (AMD EPYC, Intel Xeon).", "def2-TZVPD single points in PySCF, in three functionals in SMD water, 3 runs (41 atoms): 486 to 652 s each on 16 vCPUs (AMD EPYC).", "a search by a learned potential (OrbMol-v2, with a cheap continuum and a closed-shell stand-in for the centre), with single points by B3LYP-D4 in C-PCM water in PySCF, 2 runs (23 atoms): 996 to 1,578 s each on 16 vCPUs (AMD EPYC).", "a search by a learned potential (OrbMol-v2, with a cheap continuum and a closed-shell stand-in for the centre), with single points and forces by B3LYP-D4 in C-PCM water in PySCF, 4 runs (23 atoms): 1,400 to 2,486 s each on 16 vCPUs (AMD EPYC).", "def2-TZVPD single points in PySCF, in four functionals in SMD water, and in ωB97M-V also in C-PCM and a vacuum, 21 runs (20 to 23 atoms): 725 to 1,357 s each on 8 vCPUs (AMD EPYC, Intel Xeon).", "vibrations by B3LYP-D4 in C-PCM water, in PySCF (23 atoms): 957 s on 32 vCPUs (AMD EPYC).", "a search of outer waters by a learned potential (OrbMol-v2, with a cheap continuum), with a closed-shell stand-in for the centre (59 atoms): 2,078 s on 32 vCPUs (AMD EPYC)."]}